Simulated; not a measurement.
{"fragment": "MoI2", "formula": "MoI2", "covered_by": "N*, 12 in the cell, or 10.7 a nm²", "face": "Mo(110)", "about": "Part of a network of reactions for the thermal atomic layer deposition of Mo on itself. The slab was cut from the crystal at rev-vdW-DF2's lattice (a = 3.149 Å), and is 6.7 Å thick, with its lowest 50% of atoms held. In rev-vdW-DF2's tests of this slab with Cl, CO and an adatom, a finer k-mesh than the energies' moved an energy of adsorption by up to 0.03 eV (1.5%), a wider cell (where the site was the same) by 0.02 eV (0.8%), and more held layers by 0.02 eV (0.9%), where the percentages are of those energies' mean size. ", "method": "Plane-wave PAW DFT in our DFT code. rev-vdW-DF2 made the structures and vibrations, from starts that learned potentials proposed, and r²SCAN+rVV10, optB88-vdW and RPBE are single points on those structures. optB88-vdW is close kin to rev-vdW-DF2, so their agreement shows little. RPBE has no dispersion, so it binds large fragments too weakly, to the slab and to each other. A star marks what is adsorbed. Energies are electronic, with no zero-point energy unless they say so. PET-MAD ran with D3 dispersion. The slab is Mo64, with its lowest 32 atoms held, in a cell of 1.12 nm² by 25 Å, with a dipole correction. Its k-mesh is 2×2 shifted for structures and 3×3 for energies, which are extrapolated from a Gaussian smearing of 0.2 eV. Each energy had a search for lower electronic states. rev-vdW-DF2's also tested for a magnet, and the other methods have spin only where it found one. In a bond or a structure the slab's atoms are marked (s) and the layer's (l), and z is from the slab's highest atom under the layer alone. Atoms count as bonded within 1.22 times the sum of their covalent radii plus 0.1 Å, and hollows of different stacking aren't told apart. Wavenumbers are with the slab held still, so by the reduced mass the stretch of a bond to one of its atoms is too low, by up to about half where that atom is much the lighter. The layer is held still too, so the stretch of a heavy atom's bond to one of its light atoms can be several times too low. The layer's copies are spectators, and whatever the equation names is added to them. Every structure has that same count, which stay whole on the slab but are arranged anew, and its energy is taken against the layer alone, as its own search arranged it, which needn't be the lowest way. What is added can squeeze the spectators into the rest of a small cell, which can cost more than on a wide face at this coverage. Only a metal atom that is added, bare or in a complex, may bond to spectators, and not if one of its ligands is their like. Any other bond to one counts as another species, and so as another step. Whether such a layer would form, or last at a process's temperature, isn't tested here.", "the_layer_alone_in_rev-vdW-DF2": {"copies_by_their_bonds": {"N to 3 Mo": 8, "N to 5 Mo": 2, "N to 4 Mo": 2}}, "known_errors": ["Against 9 binding energies of H, O and small molecules on Ru, Rh and Ir, derived from measurements, the mean absolute error was 0.33 eV (29% of the mean size) in rev-vdW-DF2, 0.49 (43%) in r²SCAN+rVV10, 0.33 (29%) in optB88-vdW and 0.29 (25%) in RPBE. In rev-vdW-DF2, all of them were too strong. RPBE's error is mostly that of NH₃ and two alkanes, which it binds too weakly or not at all. In rev-vdW-DF2, 7 differences between them of over 0.2 eV (0.61 on average) were 25% off, and 100% had the right sign. So rev-vdW-DF2 missed our pass mark (0.2 eV and 25%, with differences under 50% off and 85% right in sign). Trends between faces are barely tested. No measured case had a halogen, a precursor or a large ligand, or was on Mo or a compound.", "In all 26 whole reactions that were checked against tabulated enthalpies (of metal halides, carbonyls and RuO₄), all four methods put the way from the gaseous precursor to the film too far uphill, by a mean 1.6 to 1.9 eV a molecule (47% to 57% of the mean size). Their spread doesn't show this error, and how it's shared among the steps is unknown.", "That check is of clean faces. Among spectators only two values were checked, water's binding among O on Ru and CO's barrier to burning among O on Rh (with 0.44 of a layer, against the measured 0.5), and the mean absolute error was 0.18 eV (20% of the mean size) in rev-vdW-DF2, 0.33 (37%) in r²SCAN+rVV10, 0.18 (21%) in optB88-vdW and 0.27 (30%) in RPBE. These are too few for a pass.", "A lower arrangement may exist. A fragment that is no step's reactant has seldom had such a start.", "Of 161 random states and tops on covered faces, a search twice as long from another seed found one lower by over 0.1 eV for 29 (18%), by 1.12 eV at most, and only a higher one for 25. It found one for 1 of the 2 that had none.", "In 14 random cases with no spin in the narrower cells, VASP's r²SCAN+rVV10 gave the saddles' heights over their two ends within 0.008 eV of this program's on average (1.0% of their mean size), and 0.04 eV at worst."], "search": "The learned potential PET-MAD relaxed 56 starts, and then 32 changes to the lowest. Some were set aside, as it broke up (1 start); two spectators came within bonding distance (1 start); one of the slab's atoms left its site (1 start). Another learned potential relaxed the lowest again. DFT relaxed 5 of the proposed structures.", "reaction": "Mo(solid) + 2 HI(g) → MoI2* + H2(g)", "its_energy_eV": {"covered": {"rev-vdW-DF2": -3.3, "r²SCAN+rVV10": -3.46, "optB88-vdW": -3.57, "RPBE": -2.52, "range": "1.05 eV, 33% of their mean size (0.27 eV without RPBE)", "signs": "agree"}, "clean": {"rev-vdW-DF2": -4.01, "r²SCAN+rVV10": -4.34, "optB88-vdW": -4.08, "RPBE": -2.97}}, "rise_from_the_clean_face_eV": {"rev-vdW-DF2": 0.7, "r²SCAN+rVV10": 0.88, "optB88-vdW": 0.51, "RPBE": 0.45, "range": "0.43 eV, 68% of their mean size (0.37 eV without RPBE)", "signs": "agree"}, "in_rev-vdW-DF2": {"bonded": "Mo to 3 Mo; I to 1 Mo; Mo to a spectator's N (×3)", "bonded_on_the_clean_face": "Mo to 4 Mo; I to 3 Mo (×2)", "bonds_to_the_slab_Å": {"Mo1–Mo(s)": [2.64, 2.69, 2.93], "I2–Mo(s)": [2.85]}, "own_bonds_Å": {"Mo1–I2": 3.08, "Mo1–I3": 2.65}, "bader_charge_e": 0.86, "bader_charges_e": {"Mo1": 1.56, "I2": -0.36, "I3": -0.35}, "work_function_eV": {"the_layer_alone": 5.67, "with_it": 5.51}, "wavenumbers_cm-1": "15 38 46 71 111 127 224 247 308", "to_the_nearest_spectators_Å": ["Mo1–N(l) 1.92", "Mo1–N(l) 1.99", "Mo1–N(l) 2.04"], "structure_Å": "Mo1 0.00 0.00 1.92; I2 2.56 -1.30 3.01; I3 -0.99 -0.23 4.36; Mo(s) -1.51 -0.53 -0.18; Mo(s) 1.32 -0.47 -0.38; Mo(s) -0.04 2.03 -0.20; Mo(s) 4.03 -0.52 0.70; N(l) 1.32 1.08 1.05; N(l) -1.47 1.05 1.08; N(l) -0.02 -1.68 0.76"}, "doubts": ["Some of these results are doubtful; see the notes after them."], "notes_on_the_results": {"doubts": ["MoI2*, with the layer, moves an atom of the slab by about 1.16 Å, so it doesn't simply lie on the face as that was cut.", "In rev-vdW-DF2 1 of 5 starts of MoI2* on the clean face didn't stay as they were. The lowest of those became MoI* + I*, 0.02 eV above the given state, which may be short-lived."]}, "run_times": ["a search for a fragment's layers with the learned potential PET-MAD (86 atoms): 2,232 s on 16 vCPUs (AMD EPYC).", "anneals by molecular dynamics, and relaxations with a learned potential, and not DFT (76 atoms): 91 s on one shared H100.", "relaxations with a learned potential, and not DFT, 2 runs (76 to 79 atoms): 1 to 2 s each on one shared H100.", "rev-vdW-DF2 relaxation of a slab in our DFT code, 10 runs (76 to 79 atoms): 52 to 332 s each on 16 vCPUs (AMD EPYC, Intel Xeon).", "rev-vdW-DF2 single point on a slab in our DFT code, with a search for lower electronic states, 4 runs (76 to 79 atoms): 31 to 1,160 s each on 16 vCPUs (AMD EPYC, Intel Xeon).", "a search for a fragment's poses with the learned potential PET-MAD (67 atoms): 333 s on 16 vCPUs (AMD EPYC).", "a search for a fragment's poses among spectators with the learned potential PET-MAD (79 atoms): 299 s on 16 vCPUs (AMD EPYC).", "a search for spectators' places around a held fragment with the learned potential PET-MAD (79 atoms): 259 s on 16 vCPUs (Intel Xeon).", "r²SCAN+rVV10 single point on a slab in our DFT code, with a search for lower electronic states, 2 runs (76 to 79 atoms): 236 to 251 s each on 16 vCPUs (AMD EPYC, Intel Xeon).", "optB88-vdW single point on a slab in our DFT code, with a search for lower electronic states, 2 runs (76 to 79 atoms): 66 to 192 s each on 16 vCPUs (AMD EPYC, Intel Xeon).", "RPBE single point on a slab in our DFT code, with a search for lower electronic states, 2 runs (76 to 79 atoms): 39 to 50 s each on 16 vCPUs (AMD EPYC).", "rev-vdW-DF2 force constants of an adsorbate by finite differences in our DFT code (79 atoms): 520 s on 16 vCPUs (Intel Xeon)."]}